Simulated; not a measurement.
{"material": "amorphous Ge₂₈Sb₁₉Te₂₈Se₂₅", "nominal_atomic_percent": {"Ge": 28.0, "Sb": 19.0, "Se": 25.0, "Te": 28.0}, "how_its_cells_were_made": "A learned potential (a NEP) cooled 6 melts of about 100 atoms (starting temperature 1200 K) at 0.7 K/ps, under 0.3 GPa, and another, PET-MAD, annealed them. VASP, in r²SCAN+rVV10 without spin, then relaxed each glass's atoms and volume at 0 K. The melts were cooled under a load, which was chosen to bring six trial glasses near their measured densities. So fast a quench leaves more disorder than a real glass has, and the composition may really crystallise or unmix.", "cell": "Number 6 of 6. One cell's values scatter about the glass's.", "atoms_in_the_cell": {"Ge": 29, "Sb": 20, "Se": 26, "Te": 29}, "structure": {"method": "A learned potential's quench, last relaxed in r²SCAN+rVV10 by our DFT code.", "cubic_cell_side_angstrom": 14.741, "positions_angstrom": {"Ge": [[4.32, 1.98, 5.07], [9.28, 6.79, 7.68], [3.86, 6.72, 3.6], [6.04, 11.57, 7.34], [12.43, 1.51, 8.41], [4.77, 0.06, 13.64], [13.81, 4.96, 13.35], [11.4, 0.79, 2.02], [6.93, 7.2, 11.39], [11.96, 11.41, 14.44], [13.28, 4.1, 2.28], [6.19, 11.17, 10.95], [4.39, 7.7, 1.32], [6.46, 14.38, 9.85], [1.03, 0.76, 8.47], [0.04, 11.36, 11.93], [8.15, 7.26, 14.7], [7.7, 1.9, 9.61], [3.99, 11.46, 12.25], [13.5, 12.65, 8.22], [4.21, 14.15, 2.57], [12.49, 2.53, 0.58], [3.15, 2.1, 8.78], [8.86, 1.3, 13.07], [11.37, 10.92, 2.08], [6.54, 3.57, 6.88], [5.9, 6.2, 14.68], [2.01, 13.34, 5.47], [11.93, 12.51, 3.87]], "Sb": [[10.99, 3.55, 7.34], [7.26, 7.15, 4.24], [11.8, 7.37, 0.52], [7.11, 7.99, 8.75], [9.56, 6.19, 2.12], [2.44, 6.97, 12.64], [14.62, 3.59, 5.57], [1.43, 13.34, 0.33], [2.81, 10.06, 4.44], [0.57, 13.98, 12.32], [3.69, 11.43, 0.2], [2.01, 7.14, 7.13], [9.9, 10.61, 7.53], [1.13, 3.28, 12.88], [5.94, 3.69, 0.88], [7.79, 9.93, 0.03], [11.56, 4.85, 4.09], [10.52, 12.24, 11.21], [7.82, 13.1, 3.11], [14.32, 5.32, 9.84]], "Se": [[14.18, 10.51, 14.14], [10.4, 10.17, 13.17], [3.08, 0.74, 0.51], [8.94, 6.58, 12.53], [14.22, 6.79, 7.73], [14.07, 5.98, 0.88], [0.45, 2.97, 3.12], [1.15, 13.21, 9.13], [2.4, 4.91, 14.43], [14.16, 1.91, 9.99], [4.92, 7.77, 5.49], [5.96, 9.15, 12.45], [5.89, 13.08, 0.04], [8.91, 9.55, 9.78], [14.56, 1.64, 14.59], [1.39, 11.96, 3.47], [5.23, 5.73, 12.39], [2.49, 0.61, 4.01], [7.69, 13.12, 8.07], [9.54, 2.42, 10.99], [9.19, 10.08, 2.37], [4.77, 10.47, 8.97], [8.39, 5.33, 5.94], [6.47, 3.99, 9.29], [5.96, 9.34, 2.08], [13.24, 14.11, 2.59]], "Te": [[8.68, 1.84, 7.12], [1.34, 6.67, 4.37], [12.07, 13.71, 13.14], [10.55, 5.31, 9.44], [7.65, 10.0, 5.96], [2.11, 9.97, 11.15], [6.19, 2.12, 12.85], [14.05, 0.77, 6.33], [11.42, 3.98, 13.44], [8.71, 3.59, 1.37], [1.62, 9.94, 6.99], [14.11, 7.24, 12.1], [10.91, 2.08, 4.28], [12.91, 8.89, 2.65], [9.85, 13.48, 5.07], [3.35, 14.0, 11.46], [4.59, 12.26, 5.19], [11.03, 8.29, 6.44], [13.12, 10.6, 10.02], [2.15, 8.7, 0.47], [2.34, 5.1, 10.29], [5.63, 4.74, 3.65], [4.78, 0.53, 7.29], [13.25, 11.2, 5.64], [8.1, 13.63, 12.01], [6.41, 0.87, 3.37], [10.99, 14.13, 8.85], [9.4, 14.12, 1.01], [2.53, 3.73, 6.69]]}}, "density": {"method": "The volume that VASP's r²SCAN+rVV10 gave after the learned potential's quench.", "known_error": "It was about 4% under the measured density in 32 chalcogenide glasses and films.", "g_per_cm3": 5.34}, "thermal_conductivity": {"method": "Calculated by the harmonic theory of Allen and Feldman, in r²SCAN+rVV10 without spin, by our plane-wave PAW DFT code. That relaxed the cell's atoms again at its volume, to 0.003 eV/Å, and found its force constants by perturbation theory, at 300 eV and Γ. They were interpolated to 4×4×4 wavevectors. The long-ranged forces of the Born charges are left out in this cell, where the filled and empty levels at that k-point, which may be a defect's, lie within 0.5 eV, and the levels there are smeared by 0.05 eV. A mode's diffusivity sums its couplings to the others by the heat flux, and we gave that sum's delta function a Gaussian's standard deviation of 0.31 meV, which is four spacings of the lower half of the modes. The modes have Bose–Einstein statistics, and the structure is frozen at every temperature. Anharmonicity, the long free paths of sound waves, any electrons' heat and a film's interfaces are left out.", "known_error": "It usually reads low, and it failed its check on changes. For about 35 chalcogenide glasses and films at room temperature, it gave a median of about 0.75 of the measured value, and 0.6 to 1.15 for eight in ten. Most bulk selenides read about 0.7, as did Ge₂Sb₂Te₅, the best-measured film, while one laboratory's films and two Te-rich glasses mostly read high. It followed the changes among bulk Ge–Ga–Se glasses, but among like tellurides it did worse than assuming none. Other temperatures are unchecked, and many such glasses soften or crystallise below 600 K.", "cautions": ["Some of these results are doubtful; see the notes after them."], "at_300_k_w_per_m_k": 0.146, "along_x_y_and_z_at_300_k_w_per_m_k": [0.143, 0.144, 0.151], "by_temperature_w_per_m_k": {"100 K": 0.136, "150 K": 0.142, "200 K": 0.144, "250 K": 0.145, "300 K": 0.146, "400 K": 0.147, "500 K": 0.147, "600 K": 0.147}, "notes_on_the_results": {"cautions": ["In this cell, some interpolated modes away from Γ are imaginary, and are left out."]}}, "run_times": ["r²SCAN+rVV10 relaxation, perturbation theory and Allen–Feldman sums in our DFT code (104 atoms): 2,849 s on 16 vCPUs (AMD EPYC)."]}